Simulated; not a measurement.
{"formula": "LaRh3", "space_group": "P6_3/mmc", "property": "orbital make-up of the electronic states", "method": {"name": "r²SCAN, with Löwdin's projections of the states", "program": "our DFT code", "known_error": "In our tests on 61 crystals, our DFT code and VASP agreed within 0.05 eV on a centre and 1 point on a share nine times in ten, but another choice of orbitals often changes a share by 10 to 60% of itself, and typically moves a centre by 0.1 eV, or by 0.3 for an early metal's d and 0.7 for a metal's p."}, "notes": ["Our DFT code projects the states on free atoms' orbitals, made orthogonal by Löwdin's method, and our own script averages over energy, so counts and shares are approximate.", "A shell's centre is the mean energy of the middle 80% of its filled states, over all its element's atoms, and its marks are the means around their 10% and 90% points. Its count includes its share of the bonds, so a formally empty shell has one too.", "Energies are from the Fermi level, and states are counted down to −12 eV, or −17 for La 5d. A shell may have gaps between its marks, so its centre is a mean and needn't be a level. Weight in a distant band can pull a mark far out, and the centre too.", "Densities of states are of both spins, and are converged to about 5%, except beside narrow peaks and in dips. Those at the Fermi level are averaged over about 0.1 eV, so beside a steep edge they take in its tail.", "The rest of the states lies in shells that aren't named, such as most elements' outer s, or in no orbital, as between the atoms. Most metals' empty p shells aren't projected on, so their neighbours' counts and shares take in part of that weight.", "The d shell of La is wide enough to take in part of the neighbours' states, so its weight in the filled states and at the Fermi level can be too high.", "The f shell of La is empty in the free atom, so its count is mixed in from other states, and its weight in the filled states and at the Fermi level depends much on the projection."], "structure": {"cell": {"a": 5.318, "c": 17.702}, "sites": [["La", "2c", "1/3", "2/3", 0.25], ["La", "4f", "1/3", "2/3", 0.0429], ["Rh", "2a", 0, 0, 0], ["Rh", "2b", 0, 0, 0.25], ["Rh", "2d", "1/3", "2/3", 0.75], ["Rh", "12k", 0.1665, 0.333, 0.6286]], "relaxed_in": "r²SCAN", "starting_structure": "a calculated one from the Materials Project"}, "values": {"filled_shells": {"La 5d": {"electrons_per_atom": 2.1, "centre_eV": -2.54, "lower_mark_eV": -4.5, "upper_mark_eV": -0.7}, "La 4f": {"electrons_per_atom": 0.2, "centre_eV": -1.73, "lower_mark_eV": -3.8, "upper_mark_eV": -0.4}, "Rh 4d": {"electrons_per_atom": 8.2, "centre_eV": -2.43, "lower_mark_eV": -4.4, "upper_mark_eV": -0.6}}, "states_at_the_fermi_level_per_eV_per_atom": 0.86, "mean_states_per_eV_per_atom_in_ranges_from_the_fermi_level": {"−1.5 to 0 eV": 1.53, "−0.3 to 0 eV": 0.93, "0 to 0.3 eV": 0.75, "0 to 1.5 eV": 0.66}, "shares_at_the_fermi_level_percent": {"Rh 4d": 79, "La 5d": 9, "La 4f": 2, "the rest": 10}, "states_at_the_fermi_level_per_eV_per_atom_of_its_element": {"La 5d": 0.31, "La 4f": 0.053, "Rh 4d": 0.91}}, "ground_state": {"method": "r²SCAN", "program": "our DFT code", "energy_above_hull_meV_per_atom": 0, "magnetic_order": "none"}, "notes_on_the_results": {"notes": ["Within 1.5 eV of the Fermi level the density of states, per eV and atom and averaged over about 0.1 eV, is highest (2.00) at −0.90 eV. Within 1.5 eV of the Fermi level it is lowest (0.48) at +1.40 eV."]}, "run_times": {"this_property": ["Our DFT code, r²SCAN single point with density of states (24 atoms, 192 k-points, 784-point k-mesh for the density of states): 64 s on 16 vCPUs (AMD EPYC)."]}}